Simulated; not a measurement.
{"formula": "Bi2InRhO6", "space_group": "P2_1/c", "property": "effective masses", "method": {"name": "r²SCAN without spin–orbit coupling or phonons, as the bare bands' conductivity masses, averaged over each edge's carriers at 300 K", "program": "The DFT code and BoltzTraP2 26.3.1"}, "notes": ["A carrier's mass is the harmonic mean over directions.", "The distance to the next band is the least at one k-point, among the states within 0.1 eV of the edge.", "Spin–orbit coupling on its heavy atoms can change the masses markedly.", "Coordinates of k are in the reciprocal axes of the conventional cell.", "The remaining notes are on the crystal's structure and ground state.", "The gap of an oxide of Zn, Cd, In or tetravalent Sn in r²SCAN is often half the real one."], "caution": "Some of these results are doubtful; see the notes after them.", "values": {"electron_mass_mₑ": 0.83, "electron_masses_by_direction_mₑ": {"at 6° from c": 0.62, "along b": 0.71, "at 6° from the normal to the bc plane": 1.7}, "electron_density_of_states_mass_mₑ": 1.2, "effective_density_of_conduction_states_at_300_K_per_cm3": 3.3e+19, "conduction_bottom_at": "Γ", "distance_to_the_next_conduction_band_eV": 0.0, "hole_mass_mₑ": 3.2, "hole_masses_by_direction_mₑ": {"at 10° from [10−1]": 2.3, "along b": 3.8, "at 25° from [101]": 4.0}, "hole_density_of_states_mass_mₑ": 9.1, "effective_density_of_valence_states_at_300_K_per_cm3": 6.9e+20, "valence_top_at": "zone-boundary point k = (0.5, 0.5, −0.5)", "distance_to_the_next_valence_band_eV": 0.0}, "structure": {"cell": {"a": 5.552, "b": 5.931, "c": 9.597, "beta": 123.67}, "sites": [["Bi", "4e", 0.2384, 0.062, 0.7284], ["In", "2a", 0, 0, 0], ["Rh", "2d", 0.5, 0, 0.5], ["O", "4e", 0.1496, 0.0494, 0.2599], ["O", "4e", 0.2007, 0.6708, 0.024], ["O", "4e", 0.3653, 0.2222, 0.0715]], "relaxed_in": "r²SCAN", "starting_structure": "a calculated one from the Alexandria database"}, "ground_state": {"method": "r²SCAN", "program": "dft", "energy_above_hull_meV_per_atom": 45, "magnetic_order": "none"}, "notes_on_the_results": {"notes": ["Two bands meet at the valence top, to within 5 meV.", "HSE06 puts the valence top at Γ, so the holes' masses may differ from these.", "The gap of these bands, 1.24 eV, is well under HSE06's with spin–orbit coupling, 2.13, but HSE06 can overstate the gaps of such compounds, so either may be the nearer."], "on_the_method": {"known_error": "We have no test on bands as narrow as its holes', whose masses depend strongly on the functional, and whose real carriers often hop as small polarons."}}, "run_times": {"this_property": ["r²SCAN single point with band energies, 6 runs (20 atoms, 36 k-points): from 8 s (bands at 63 k-points) to 23 s (bands at 320 k-points) on 16 vCPUs (AMD EPYC), summing to 97 s.", "r²SCAN single point with band energies (20 atoms, 36 k-points, bands at 1 k-point): 11 s on 4 vCPUs (AMD EPYC).", "BoltzTraP2, band interpolation and Boltzmann transport (20 atoms, 6 bands, 658 irreducible k-points): 20 s on 4 vCPUs (AMD EPYC).", "Together these used 28 vCPU-minutes."]}}